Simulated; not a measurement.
{"formula": "Mn15CrO32", "space_group": "C2/m", "property": "relaxed structure and formation energy", "method": {"name": "r²SCAN+U (U = 1.7 eV on Mn and 1 eV on Cr)", "program": "dft", "known_error": "On oxides and halides with a U in our tests, it missed measured formation enthalpies by 0.03 eV per atom and volumes by 1% on average. Its competing phases and elements may have used any of our builds. Put on one zero, their energies agreed within 0.13 meV per atom in nine of ten, but about one magnetic run in fifty ended in another state."}, "notes": ["A learned potential took the relaxation's first steps, and DFT finished it. No distortion of lower symmetry was looked for, except any that an order of spins or orbitals brings, so the crystal may be unstable against one.", "The hull is built from a list of measured and predicted phases of these elements, in the same method. Most of those were relaxed by a learned potential and then loosely by DFT, which in a few left the potential's cell as it was.", "The energies of the metals with a U, and of O₂, F₂ and Cl₂, each have a shift that is fitted to measured formation enthalpies.", "A label such as Mn1 counts that element's sites, in the structure's order.", "The formation energy is relative to Mn's fitted energy, Cr's fitted energy and O₂'s fitted energy.", "In our tests on oxides, the gap in r²SCAN with a U missed measured ones by 0.5 eV on average, and was about as often too wide as too narrow.", "r²SCAN+U can choose the wrong magnetic order, or give one to a crystal that really has none."], "caution": "Some of these results are doubtful; see the notes after them.", "structure": {"cell": {"a": 11.427, "b": 11.419, "c": 9.89, "beta": 125.24}, "sites": [["Mn", "2a", 0, 0, 0], ["Mn", "4f", 0.25, 0.25, 0.5], ["Mn", "4h", 0, 0.2505, 0.5], ["Mn", "4i", 0.2494, 0, 1], ["Mn", "8j", 0.2498, 0.1249, 0.25], ["Mn", "8j", 0.2493, 0.1253, 0.7494], ["Cr", "2b", 0, 0.5, 0], ["O", "4i", 0.132, 0, 0.2355], ["O", "4i", 0.1463, 0, 0.7643], ["O", "4i", 0.3528, 0, 0.2353], ["O", "4i", 0.3658, 0, 0.7636], ["O", "8j", 0.1317, 0.1399, 0.5139], ["O", "8j", 0.1319, 0.1107, 0.0146], ["O", "8j", 0.132, 0.2506, 0.7353], ["O", "8j", 0.1325, 0.3608, 0.5145], ["O", "8j", 0.134, 0.3898, 0.0158], ["O", "8j", 0.1471, 0.2501, 0.2647]], "relaxed_in": "r²SCAN+U (U = 1.7 eV on Mn and 1 eV on Cr)", "before_relaxation": {"source": "a calculated one from the Materials Project", "space_group": "C2/m", "cell": {"a": 11.631, "b": 11.629, "c": 10.066, "beta": 125.24}, "sites": [["Mn", "2a", 0, 0, 0], ["Mn", "4f", 0.25, 0.25, 0.5], ["Mn", "4h", 0, 0.2485, 0.5], ["Mn", "4i", 0.2493, 0, 0.9995], ["Mn", "8j", 0.2498, 0.1264, 0.2491], ["Mn", "8j", 0.2496, 0.1264, 0.7487], ["Cr", "2b", 0, 0.5, 0], ["O", "4i", 0.1332, 0, 0.2367], ["O", "4i", 0.146, 0, 0.763], ["O", "4i", 0.3531, 0, 0.2342], ["O", "4i", 0.3669, 0, 0.7639], ["O", "8j", 0.1315, 0.1401, 0.5129], ["O", "8j", 0.1322, 0.1096, 0.0154], ["O", "8j", 0.1324, 0.2487, 0.7365], ["O", "8j", 0.1317, 0.3595, 0.5155], ["O", "8j", 0.1343, 0.3918, 0.0162], ["O", "8j", 0.1468, 0.2515, 0.2642]]}}, "values": {"formation_energy_eV_per_atom": -1.77, "energy_above_hull_meV_per_atom": 80, "band_gap_eV": 0.89, "density_g_per_cm3": 4.37, "volume_Å3_per_atom": 10.98, "magnetic_order": "ferromagnetic", "kind_of_order_is_decided_in_this_method": true, "net_moment_μB_per_formula_unit": 47.0, "dimensions_of_bonding": 3, "is_polar": false, "nearest_neighbours_Å": {"Mn–O": 1.9, "Cr–O": 1.92}, "neighbours": {"Mn1, Mn2, Mn3, Mn4, Mn5 and Mn6": "6 O at 1.90 to 1.91 Å [MnO₆ octahedron, angles 82 to 98°]", "Cr": "6 O at 1.92 Å [CrO₆ octahedron, angles 82 to 98°]", "O1, O2, O3, O5, O6, O7, O8 and O10": "3 Mn at 1.91 Å", "O4 and O9": "2 Mn at 1.90 Å and 1 Cr at 1.92 Å"}, "shortest_distances_of_other_pairs_Å": {"Mn–Mn": 2.85, "Mn–Cr": 2.86}, "lowest_mixture_of_other_formulas": [{"formula": "MnO2", "space_group": "P4_2/mnm", "share_of_atoms": 0.938, "formation_energy_eV_per_atom": -1.836, "structure_is_from": "the Materials Project"}, {"formula": "CrO2", "space_group": "P4_2/mnm", "share_of_atoms": 0.062, "formation_energy_eV_per_atom": -2.077, "structure_is_from": "the Materials Project"}], "energy_above_that_mixture_meV_per_atom": 80}, "notes_on_the_results": {"notes": ["Through their 6 O, Mn1 to Mn3 and Mn5 each share edges with 6 Mn. Through their 6 O, Mn4 and Mn6 each share edges with 5 Mn and 1 Cr. Through its 6 O, Cr shares edges with 6 Mn.", "No other structure of this formula was found to lie lower.", "The gap depends on the magnetic order: on the k-points of the final runs in r²SCAN+U, an order with opposed spins at +2.2 meV per Mn or Cr atom has a gap about 0.3 eV wider than the given order's.", "Occupations of the d shells' natural orbitals, out of 1 for each spin, with U = 1 eV on Cr and 1.7 eV on Mn: Mn1, majority 0.99 × 3, 0.51 × 2 and minority 0.32 × 2, 0.13, 0.10 × 2; Mn2, majority 0.99 × 3, 0.51 × 2 and minority 0.32 × 2, 0.13, 0.10 × 2; Mn3, majority 0.99 × 3, 0.51 × 2 and minority 0.32 × 2, 0.13, 0.10 × 2; Mn4, majority 0.99 × 3, 0.52, 0.51 and minority 0.32 × 2, 0.13, 0.10 × 2. Other sites are left out.", "The electrons with a U may settle in several states, and this is the lowest that a search found in this cell.", "Whether the band gap is direct is left open, since the calculated cell is nearly 4 copies of a smaller one, whose bands it folds together."]}, "run_times": {"relaxation_and_ground_state": ["The learned potential PET-OMat, first guess at the structure, which DFT may not use (48 atoms): 11 s on 4 vCPUs (Intel Xeon).", "r²SCAN+U single point, 102 runs: from 7 s (48 atoms, 12 k-points, spin-polarised, light settings) to 2.0 min (96 atoms, 40 k-points, spin-polarised) on 16 vCPUs, summing to 52 min.", "r²SCAN+U search for the lowest filling of the orbitals, 2 runs (48 atoms, 9 k-points, spin-polarised, light settings): 30 s to 1.7 min each on 16 vCPUs.", "r²SCAN+U relaxation, 3 runs (spin-polarised): from 58 s (48 atoms, 32 k-points, 6 steps) to 1.8 min (96 atoms, 8 k-points, 5 steps) on 16 vCPUs, summing to 4.2 min.", "r²SCAN+U single point with band energies, 3 runs (48 atoms, 80 k-points, spin-polarised): from 65 s (bands at 37 k-points) to 2.2 min (bands at 107 k-points) on 16 vCPUs, summing to 4.5 min.", "Together these used 17 vCPU-hours."]}}